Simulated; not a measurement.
{"formula": "La2YGa4", "space_group": "Immm", "property": "a calculation that gave no result", "of": {"calculation": "the spins' linear response", "settings": {"transition": "Curie", "functional": "r2SCAN"}}, "method": {"name": "the spins' linear response, for the crystal as relaxed in r²SCAN", "program": "dft"}, "caution": "The crystal's structure or ground state is in some doubt; see the notes after the results.", "structure": {"cell": {"a": 4.197, "b": 4.365, "c": 19.144}, "sites": [["La", "4i", 0, 0, 0.1851], ["Y", "2b", 0, 0.5, 0.5], ["Ga", "4i", 0, 0, 0.366], ["Ga", "4j", 0.5, 0, 0.4371]], "relaxed_in": "r²SCAN", "starting_structure": "a calculated one from the Alexandria database"}, "ground_state": {"method": "r²SCAN", "program": "dft", "energy_above_hull_meV_per_atom": 53, "magnetic_order": "ferromagnetic", "kind_of_order_is_decided_in_this_method": false}, "notes_on_the_results": {"notes": ["The calculation in r²SCAN gave no ordering temperature. The response couldn't be completed, as happens where a moment dies on the finer mesh or the state is unstable, so there are no values.", "The remaining notes are on the crystal's structure and ground state.", "The magnetic order is undecided, since a rougher run with opposed spins, which are slight within the atomic spheres, ended near or below parallel spins and wasn't followed up. DFT often gives a metal weak moments that the real one lacks, so this one's may not be real."]}, "run_times": {"this_calculation": ["r²SCAN single point (7 atoms, 100 k-points, spin-polarised, light settings): 16 s on 4 vCPUs (AMD EPYC).", "r²SCAN single point with exchange couplings, stopped by an error (7 atoms, 512 k-points, spin-polarised): 54 s on 16 vCPUs (AMD EPYC).", "Together these used 15 vCPU-minutes."]}}